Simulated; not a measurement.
{"title": "First ligand exchange, on hydroxylated bixbyite In₂O₃(111), with 3.4 bridging OH per nm²: Hf(NEtMe)₄ binds at O–H and loses NEtMe as HNEtMe", "sort": "first ligand exchange", "process": "Steps of this sort occur in a precursor's half-cycle of atomic layer deposition. These molecules and this surface are one of many combinations that were calculated for comparison, and need not be a working process.", "equation": "O–H* + Hf(NEtMe)₄ → O–Hf(NEtMe)₃* + HNEtMe", "notation": "A star marks what is bound to the surface. NEtMe is ethylmethylamido.", "surface": "hydroxylated bixbyite In₂O₃(111), with 3.4 bridging OH per nm²", "molecules": ["Hf(NEtMe)₄, tetrakis(ethylmethylamido)hafnium (TEMAH)", "HNEtMe, ethylmethylamine"], "series": [{"series": "on several surfaces: Hf(NEtMe)₄ binds at X–H and loses NEtMe as HNEtMe", "what_changes": "the surface", "here": "hydroxylated bixbyite In₂O₃(111), with 3.4 bridging OH per nm²"}, {"series": "on hydroxylated bixbyite In₂O₃(111), with 3.4 bridging OH per nm²: HfL₄ binds at O–H and loses L as HL", "what_changes": "the ligand L", "here": "NEtMe"}], "method": {"slab": "The slab was cut from the bulk crystal, with 3 trilayers, of which the lowest is held. Water was split on it, at places that were sought with the learned potential PET-MAD and ranked in r²SCAN+rVV10. Its back has the same ending, which is held too. The cell has r²SCAN+rVV10's own lattice constants. For this record DFT relaxed all but the 49 held atoms of the slab's 138 (In₄₈H₁₂O₇₈), in a periodic cell of 14.32 by 14.32 Å at 120° (1.78 nm²) that is 30 Å high.", "dft": "Plane-wave PAW DFT in our DFT code, with a cutoff of 540 eV (around which the plane waves fade out), the Γ point alone, Gaussian smearing of 0.01 eV and a dipole correction. Each gas is one molecule in a box, at the same cutoff. Structures were converged on r²SCAN+rVV10's own forces, to 0.03 eV/Å unless a doubt says otherwise, by our optimiser, in which a learned potential only chooses the next point. Each energy is then a single point with a search for lower electronic states, magnetic ones included. The values in HSE06-D3(BJ), rev-vdW-DF2 and RPBE are such single points on r²SCAN+rVV10's structures, and not those methods' own minima or saddles. RPBE has no dispersion term, so can put a state that dispersion binds, as it does a large adsorbed molecule, far too high.", "search": "Paths were searched with the potential PET-MAD (PET-MAD-S 1.6, learned from r²SCAN without spin), with D3(BJ) added. From 28 choices of reacting atoms it relaxed 288 poses with the bonds half made, tried to climb from 35 of them to saddles, and drove the bonds from 20 other starts, and found 47 paths, repeats included. The choices were of these sorts: at an OH bonded to two In, with that group's own hydrogen; at an OH bonded to three In, with that group's own hydrogen; at an OH bonded to three In, with the proton of a neighbour, an OH bonded to three In; at an OH bonded to three In, with the proton of a neighbour, an OH bonded to two In; at an OH bonded to two In, with the proton of a neighbour, an OH bonded to three In; at an O atom bonded to three In, with the proton of a neighbour, an OH bonded to two In; at an OH bonded to two In, with that group's own hydrogen, from a start that also touches an O atom bonded to four In; at an OH bonded to three In, with that group's own hydrogen, from a start that also touches an OH bonded to three In; and 2 more. A second learned potential made 192 further searches for saddles and relaxed 200 poses of the adsorbed gas. The path that is given began as the second potential's proposal. 7 of the lowest paths were then tried in DFT. The record gives one that runs downhill from the gas if there is one, and otherwise the lowest, preferring those without side reactions. Each saddle has a negative curvature in DFT, and was followed down on both sides. A lower path, or another reaction altogether, may exist. Any barrier between the gas and the path's start wasn't searched for in DFT.", "zero_point_terms": "They are harmonic, from the vibrations of 20 atoms at and around the reacting bonds, with all the others held. Each is for r²SCAN+rVV10's own states, and needn't suit a method whose value is between others. None is given for a value whose free molecule isn't wholly among those atoms.", "warnings": "The optimiser's points go through the program's interface for dynamics, which can warn of a trajectory's energy whenever the search jumps to an unrelated structure. A real change of electronic state at a given structure shows against its single point, and is then listed as a doubt."}, "known_errors": ["This sort of step missed our check against measurements. Against 4 measured apparent activation energies, of silanes with silica's OH and of water with Al–CH₃, with zero-point terms added, r²SCAN+rVV10 was off by 0.27 eV on average (31% of their mean size), and too low in 2. On the same structures the error was 0.26 eV (30%) in HSE06-D3(BJ), 0.28 eV (33%) in rev-vdW-DF2, 0.48 eV (56%) in RPBE. Of 5 differences over 0.3 eV between those cases, r²SCAN+rVV10 had the right sign in 3, and was off by 0.45 eV (55%) on average. One reference was measured in supercritical CO₂, and one is our slope through two measured rates. No barrier of a metal precursor, or on a nitride, was checked. As a rough test of energies, one molecule's ligand exchanges in r²SCAN+rVV10 released this share of a whole cycle's measured heat, which includes the film's condensation: 72% for Al₂O₃.", "In 97 random steps of this kind, searched with one potential, a second search with twice the tries found a path more than 0.1 eV lower, or one with no barrier, in 16, where barriers averaged 0.9 eV. Three slower ones hadn't ended, and neither search can find a mechanism that wasn't among its routes.", "On our structures, mostly of non-metals, VASP's single points repeated 133 of r²SCAN+rVV10's barriers to 0.008 eV on average (1% of their mean size), and 159 reaction energies to 0.012 eV (1%). A finer k-mesh moved such values by under 0.01 eV on average (under 1%), and by 0.17 eV at most.", "Energies are electronic ones, extrapolated to no smearing, with no zero-point, thermal or entropy terms and no spin–orbit coupling. They hold for this slab and coverage, and the slab's size wasn't varied for this case."], "doubts": ["Some of these results are doubtful; see the notes after them."], "reacting_bonds": {"site_and_mechanism": "at an OH bonded to two In, with the proton of a neighbour, an OH bonded to three In", "bonds_to_form": ["H134–N154", "Hf139–O130"], "bonds_to_break": ["O128–H134"], "bonds_free_to_break_or_stay": ["Hf139–N154"]}, "outcome": "One saddle was found on the path. The path's largest rise is from the path's end to the products apart.", "values": [{"quantity": "barrier", "definition": "The energy of the saddle less that of the path's start.", "eV": {"r²SCAN+rVV10": 0.11, "HSE06-D3(BJ)": 0.16, "rev-vdW-DF2": 0.07, "RPBE": 0.1}, "agreement": "The slab's 3 methods with dispersion span 0.09 eV, or 82% of r²SCAN+rVV10's value.", "zero_point_term_to_add_eV": {"r²SCAN+rVV10": -0.09}}, {"quantity": "saddle's energy from the gas", "definition": "The energy of the saddle less that of the reactants apart. It's negative where the saddle lies below the gas's level.", "eV": {"r²SCAN+rVV10": -1.9, "HSE06-D3(BJ)": -1.97, "rev-vdW-DF2": -1.46, "RPBE": 1.15}, "agreement": "The slab's 3 methods with dispersion agree on the sign, and span 0.51 eV, or 27% of r²SCAN+rVV10's value. RPBE, without dispersion, has the opposite sign to r²SCAN+rVV10."}, {"quantity": "reverse barrier", "definition": "The energy of the saddle less that of the path's end.", "eV": {"r²SCAN+rVV10": 0.2, "HSE06-D3(BJ)": 0.23, "rev-vdW-DF2": 0.25, "RPBE": 0.43}, "agreement": "The slab's 3 methods with dispersion span 0.05 eV, or 25% of r²SCAN+rVV10's value.", "zero_point_term_to_add_eV": {"r²SCAN+rVV10": -0.16}}, {"quantity": "largest rise", "definition": "Each method's own largest rise from one state to a later one, between the reactants and the products, among the states that it calculated. In r²SCAN+rVV10 it's from the path's end to the products apart.", "eV": {"r²SCAN+rVV10": 1.17, "HSE06-D3(BJ)": 1.15, "rev-vdW-DF2": 1.03, "RPBE": 1.15}, "agreement": "The slab's 3 methods with dispersion span 0.14 eV, or 12% of r²SCAN+rVV10's value."}, {"quantity": "adsorption energy", "definition": "The energy of the path's start less that of the reactants apart. It's negative where the gas binds. The value includes a change of the surface's own, in which In109–O130 parted. Only places near the reacting sites were searched.", "eV": {"r²SCAN+rVV10": -2.02, "HSE06-D3(BJ)": -2.13, "rev-vdW-DF2": -1.52, "RPBE": 1.05}, "agreement": "The slab's 3 methods with dispersion agree on the sign, and span 0.61 eV, or 30% of r²SCAN+rVV10's value. RPBE, without dispersion, has the opposite sign to r²SCAN+rVV10."}, {"quantity": "reaction energy", "definition": "The energy of the products apart less that of the reactants apart. It's negative where the step releases energy. The surface after was relaxed from this path's end, and may not be in its lowest form.", "eV": {"r²SCAN+rVV10": -0.92, "HSE06-D3(BJ)": -1.05, "rev-vdW-DF2": -0.68, "RPBE": 0.69}, "agreement": "The slab's 3 methods with dispersion agree on the sign, and span 0.37 eV, or 40% of r²SCAN+rVV10's value. RPBE, without dispersion, has the opposite sign to r²SCAN+rVV10."}, {"quantity": "reaction energy to the lowest product found", "definition": "The same equation's energy, to the lowest product of a separate search over sites and conformers, which a learned potential proposed and DFT relaxed. No path to that product was calculated. This case's series take this value. Its route or site, before it relaxed: at an O atom bonded to three In, with the proton of a neighbour, an OH bonded to two In. In it O126 is bonded to In106, In113, Hf139 and In117; O132 is bonded to Hf139 and In117; Hf139 is bonded to O132, N142, N178, N166, O126 and C167.", "eV": {"r²SCAN+rVV10": -2.37, "HSE06-D3(BJ)": -2.54, "rev-vdW-DF2": -1.93, "RPBE": -0.32}, "agreement": "The slab's 3 methods with dispersion agree on the sign, and span 0.61 eV, or 26% of r²SCAN+rVV10's value. RPBE, without dispersion, has the same sign as r²SCAN+rVV10."}, {"quantity": "reaction energy before anything leaves", "definition": "The energy of the path's end less that of the reactants apart.", "eV": {"r²SCAN+rVV10": -2.1, "HSE06-D3(BJ)": -2.2, "rev-vdW-DF2": -1.71, "RPBE": 0.72}, "agreement": "The slab's 3 methods with dispersion agree on the sign, and span 0.49 eV, or 23% of r²SCAN+rVV10's value. RPBE, without dispersion, has the opposite sign to r²SCAN+rVV10."}, {"quantity": "desorption energy of what leaves", "definition": "The energy of the products apart less that of the path's end. It includes the surface's relaxation afterwards, and no barrier to it was searched for.", "eV": {"r²SCAN+rVV10": 1.17, "HSE06-D3(BJ)": 1.15, "rev-vdW-DF2": 1.03, "RPBE": -0.03}, "agreement": "The slab's 3 methods with dispersion agree on the sign, and span 0.14 eV, or 12% of r²SCAN+rVV10's value."}], "rate_constants": {"about": "log₁₀ of rates in s⁻¹ over one saddle at one site, by harmonic transition-state theory. Each takes its method's energies, and r²SCAN+rVV10's quantum vibrations of the atoms that the zero-point terms cover, with those under 50 cm⁻¹ raised to that. The spread is that of the methods with dispersion. It isn't the whole error, since tunnelling, other paths, anharmonic motion and the other atoms' entropy are left out. None is given where a barrier is too low for the theory, or from a molecule that the method binds by under 3kT. They haven't been checked against measurements, and aren't rates of growth or etching.", "tables": [{"of": "From the path's start over the saddle. The molecule can desorb instead, so this doesn't rank gases by how readily they react. The products lie above this saddle, so the whole step can be far slower.", "rates": [{"celsius": 100, "log10_per_second": {"r²SCAN+rVV10": null, "HSE06-D3(BJ)": 11.8, "rev-vdW-DF2": null, "RPBE": null}}, {"celsius": 200, "log10_per_second": {"r²SCAN+rVV10": null, "HSE06-D3(BJ)": 12.0, "rev-vdW-DF2": null, "RPBE": null}}]}, {"of": "Backwards from the path's end over the saddle. The molecule can desorb instead, so this doesn't rank gases by how readily they react.", "rates": [{"celsius": 100, "log10_per_second": {"r²SCAN+rVV10": null, "HSE06-D3(BJ)": 11.9, "rev-vdW-DF2": 11.5, "RPBE": null}}, {"celsius": 200, "log10_per_second": {"r²SCAN+rVV10": null, "HSE06-D3(BJ)": null, "rev-vdW-DF2": 11.8, "RPBE": null}}, {"celsius": 300, "log10_per_second": {"r²SCAN+rVV10": null, "HSE06-D3(BJ)": null, "rev-vdW-DF2": 12.1, "RPBE": null}}, {"celsius": 400, "log10_per_second": {"r²SCAN+rVV10": null, "HSE06-D3(BJ)": null, "rev-vdW-DF2": 12.2, "RPBE": null}}]}]}, "states": {"about": "All of these are r²SCAN+rVV10's, unless a key names another method. An atom's number is its place in the cell, and a bonded neighbour is any atom within about 1.3 times the sum of the covalent radii, which at a saddle can be a mere contact. Energies count from the surface before the step, with any arriving gas far away. An imaginary wavenumber is from DFT's curvature along a direction that the optimiser's model gave, so its size is a lower limit. Stiff vibrations are the harmonic ones above 1300 cm⁻¹, of the atoms around the reacting bonds alone. A slab's gap and edges are those of the whole thin slab at its k-points, surface states and underside included, so they aren't the material's own. Where a molecule has no bound empty level, its LUMO is a state of its box. The dipole is the whole cell's, and is positive where its positive end is on top.", "in_order": [{"state": "the surface before the step", "is": "a minimum", "lengths_Å": {"O128–H134": 0.96}, "stiff_vibrations_per_cm": [3813, 3833], "bonded_neighbours_Å": {"O128": "H134 0.96, In108 2.28, In115 2.31, In105 2.43", "O130": "H138 0.96, In115 2.25, In109 2.29", "H134": "O128 0.96"}, "bader_charges_e": {"O128": -1.26, "O130": -1.25, "H134": 0.57}, "gap_eV": {"r²SCAN+rVV10": 1.77, "HSE06-D3(BJ)": 2.74}, "band_edges_from_the_vacuum_eV": {"r²SCAN+rVV10": {"highest_filled": -5.77, "lowest_empty": -4.0}, "HSE06-D3(BJ)": {"highest_filled": -6.43, "lowest_empty": -3.69}}, "dipole_e_Å": 0.02}, {"state": "the arriving gas", "is": "a molecule of HfC₁₂H₃₂N₄", "lengths_Å": {"Hf139–N154": 2.03}, "bonded_neighbours_Å": {"Hf139": "N154 2.03, N142 2.04, N178 2.05, N166 2.05", "N154": "C153 1.45, C155 1.45, Hf139 2.03"}, "bader_charges_e": {"Hf139": 2.41, "N154": -1.27}, "homo_lumo_gap_eV": {"r²SCAN+rVV10": 4.32, "HSE06-D3(BJ)": 4.78}}, {"state": "the path's start", "is": "a minimum", "energy_eV": -2.02, "lengths_Å": {"H134–N154": 1.83, "Hf139–O130": 2.16, "O128–H134": 1.0, "Hf139–N154": 2.13}, "bonded_neighbours_Å": {"O128": "H134 1.00, In108 2.22, In115 2.30, In105 2.33", "O130": "H138 0.96, Hf139 2.16, In115 2.18", "H134": "O128 1.00", "Hf139": "N142 2.07, N166 2.08, N154 2.13, N178 2.22, O130 2.16", "N154": "C155 1.46, C153 1.47, Hf139 2.13"}, "bader_charges_e": {"O128": -1.3, "O130": -1.28, "H134": 0.6, "Hf139": 2.51, "N154": -1.24, "sum over the atoms from the gas": 0.08}, "gap_eV": {"r²SCAN+rVV10": 0.34, "HSE06-D3(BJ)": 1.17}, "dipole_e_Å": -0.09, "other_bonds_since_the_reactants": "In104–N178 formed, and In109–O130 parted"}, {"state": "the saddle", "is": "a saddle", "energy_eV": -1.9, "lengths_Å": {"H134–N154": 1.33, "Hf139–O130": 2.13, "O128–H134": 1.21, "Hf139–N154": 2.23}, "angles_deg": {"O128–H134–N154": 172, "Hf139–N154–H134": 111, "N154–Hf139–O130": 80}, "imaginary_wavenumber_per_cm": 857, "bonded_neighbours_Å": {"O128": "H134 1.21, In108 2.19, In115 2.27, In105 2.28", "O130": "H138 0.96, Hf139 2.13, In115 2.18", "H134": "O128 1.21, N154 1.33", "Hf139": "N142 2.06, N166 2.08, N178 2.16, N154 2.23, O130 2.13", "N154": "H134 1.33, C155 1.47, C153 1.48, Hf139 2.23"}, "bader_charges_e": {"O128": -1.28, "O130": -1.27, "H134": 0.56, "Hf139": 2.51, "N154": -1.21}, "gap_eV": {"r²SCAN+rVV10": 0.49, "HSE06-D3(BJ)": 1.32}, "dipole_e_Å": 0.1, "other_bonds_since_the_reactants": "In104–N178 formed, and In109–O130 parted"}, {"state": "the path's end", "is": "a minimum", "energy_eV": -2.1, "lengths_Å": {"H134–N154": 1.05, "Hf139–O130": 2.12, "O128–H134": 1.74, "Hf139–N154": 2.34}, "bonded_neighbours_Å": {"O128": "In108 2.14, In115 2.20, In105 2.21", "O130": "H138 0.96, Hf139 2.12, In115 2.20", "H134": "N154 1.05", "Hf139": "N142 2.05, N166 2.08, N178 2.09, N154 2.34, O130 2.12", "N154": "H134 1.05, C155 1.48, C153 1.49, Hf139 2.34"}, "bader_charges_e": {"O128": -1.28, "O130": -1.27, "H134": 0.47, "Hf139": 2.49, "N154": -1.16}, "gap_eV": {"r²SCAN+rVV10": 0.73, "HSE06-D3(BJ)": 1.56}, "dipole_e_Å": 0.3, "other_bonds_since_the_reactants": "In109–O130 parted"}, {"state": "the surface after the step", "is": "a minimum", "lengths_Å": {"Hf139–O130": 2.01}, "stiff_vibrations_per_cm": [3669], "bonded_neighbours_Å": {"O128": "In108 2.11, In115 2.15, In105 2.19", "O130": "H138 0.97, Hf139 2.01, In115 2.35", "Hf139": "O130 2.01, N142 2.01, N166 2.02, N178 2.07, C141 2.80"}, "bader_charges_e": {"O128": -1.26, "O130": -1.3, "Hf139": 2.46}, "gap_eV": {"r²SCAN+rVV10": 1.26, "HSE06-D3(BJ)": 2.11}, "band_edges_from_the_vacuum_eV": {"r²SCAN+rVV10": {"highest_filled": -4.81, "lowest_empty": -3.56}, "HSE06-D3(BJ)": {"highest_filled": -5.41, "lowest_empty": -3.29}}, "dipole_e_Å": 0.42, "other_bonds_since_the_reactants": "In109–O130 parted"}, {"state": "the leaving gas", "is": "a molecule of C₃H₉N", "lengths_Å": {"H134–N154": 1.01}, "bonded_neighbours_Å": {"H134": "N154 1.01", "N154": "H134 1.01, C155 1.45, C153 1.45"}, "bader_charges_e": {"H134": 0.33, "N154": -1.03}, "homo_lumo_gap_eV": {"r²SCAN+rVV10": 5.15, "HSE06-D3(BJ)": 5.6}}]}, "structures": {"about": "Positions in Å of the reacting groups and the atoms that hold them, with the vacuum along +z. The slab is periodic in its plane, so two bonded atoms may be printed a cell apart. The minima and saddles are r²SCAN+rVV10's.", "the path's start": "In104 2.08 9.13 14.18; In105 5.39 9.43 14.09; In108 7.16 12.38 14.24; In115 3.78 12.58 14.35; O128 5.49 11.40 15.33; O130 2.51 12.00 16.02; H134 5.24 11.26 16.29; H138 1.98 12.79 16.20; Hf139 2.45 10.84 17.84; C140 -1.34 12.52 18.33; C141 -0.07 12.14 19.10; N142 1.16 12.37 18.36; C143 1.36 13.80 18.12; H144 -1.38 13.59 18.11; H145 -1.42 11.99 17.38; H146 -2.23 12.27 18.93; H147 -0.12 11.08 19.37; H148 -0.05 12.71 20.04; H149 1.23 14.37 19.05; H150 2.38 14.01 17.77; H151 0.66 14.22 17.39; C152 6.79 10.14 18.13; C153 5.43 10.40 18.77; N154 4.53 11.25 17.97; C155 4.92 12.65 18.08; H156 7.31 11.07 17.91; H157 6.68 9.56 17.20; H158 7.42 9.56 18.81; H159 4.94 9.45 18.96; H160 5.58 10.87 19.76; H161 4.77 13.05 19.10; H162 4.36 13.27 17.38; H163 5.99 12.80 17.85; C164 3.52 10.05 21.81; C165 2.67 10.78 20.76; N166 2.17 9.93 19.69; C167 1.32 8.89 20.22; H168 4.32 9.49 21.34; H169 2.91 9.35 22.39; H170 3.95 10.76 22.51; H171 1.83 11.28 21.27; H172 3.28 11.59 20.33; H173 0.70 8.44 19.43; H174 0.63 9.28 20.98; H175 1.88 8.07 20.68; C176 3.33 7.59 17.60; C177 1.92 7.78 17.05; N178 1.61 9.17 16.64; C179 0.15 9.33 16.68; H180 4.07 8.05 16.95; H181 3.57 6.53 17.66; H182 3.40 8.01 18.61; H183 1.20 7.46 17.81; H184 1.76 7.10 16.20; H185 -0.26 9.18 17.70; H186 -0.37 8.59 16.04; H187 -0.15 10.33 16.35", "the saddle": "In104 2.08 9.12 14.13; In105 5.39 9.47 14.12; In108 7.14 12.36 14.28; In115 3.81 12.57 14.36; O128 5.47 11.39 15.34; O130 2.54 12.03 16.04; H134 5.09 11.24 16.47; H138 1.99 12.81 16.18; Hf139 2.46 10.80 17.79; C140 -1.37 12.36 18.42; C141 -0.07 11.97 19.10; N142 1.13 12.27 18.33; C143 1.27 13.71 18.12; H144 -1.45 13.44 18.29; H145 -1.46 11.91 17.42; H146 -2.23 12.04 19.02; H147 -0.08 10.89 19.31; H148 -0.02 12.47 20.09; H149 1.08 14.25 19.06; H150 2.28 13.97 17.81; H151 0.57 14.12 17.38; C152 6.97 10.30 18.03; C153 5.53 10.39 18.54; N154 4.65 11.25 17.72; C155 4.92 12.67 18.01; H156 7.43 11.29 17.95; H157 7.00 9.81 17.05; H158 7.57 9.71 18.72; H159 5.11 9.38 18.57; H160 5.54 10.76 19.57; H161 4.64 12.95 19.03; H162 4.38 13.31 17.31; H163 5.99 12.89 17.90; C164 3.77 10.28 21.80; C165 2.86 10.93 20.75; N166 2.40 10.02 19.71; C167 1.61 8.95 20.27; H168 4.59 9.75 21.33; H169 3.21 9.57 22.42; H170 4.17 11.04 22.47; H171 2.00 11.39 21.26; H172 3.41 11.76 20.28; H173 1.04 8.43 19.50; H174 0.88 9.33 21.01; H175 2.22 8.18 20.79; C176 3.32 7.56 17.61; C177 1.91 7.75 17.08; N178 1.57 9.15 16.73; C179 0.11 9.27 16.72; H180 4.04 8.00 16.92; H181 3.56 6.50 17.68; H182 3.43 8.00 18.60; H183 1.19 7.39 17.84; H184 1.74 7.10 16.21; H185 -0.33 9.06 17.71; H186 -0.36 8.55 16.03; H187 -0.20 10.28 16.42", "the path's end": "In104 2.08 9.12 14.04; In105 5.39 9.50 14.15; In108 7.12 12.34 14.26; In115 3.85 12.56 14.39; O128 5.50 11.40 15.28; O130 2.64 12.02 16.15; H134 4.85 11.09 16.86; H138 1.95 12.69 16.12; Hf139 2.23 10.79 17.83; C140 -1.72 12.25 18.24; C141 -0.39 11.82 18.86; N142 0.77 12.22 18.09; C143 0.94 13.67 18.07; H144 -1.82 13.34 18.21; H145 -1.81 11.89 17.21; H146 -2.55 11.86 18.83; H147 -0.39 10.73 18.97; H148 -0.32 12.23 19.88; H149 0.86 14.09 19.08; H150 1.92 13.95 17.68; H151 0.19 14.17 17.44; C152 6.82 10.18 18.13; C153 5.42 10.34 18.70; N154 4.54 11.20 17.86; C155 4.82 12.63 18.12; H156 7.31 11.15 18.00; H157 6.80 9.67 17.16; H158 7.43 9.59 18.82; H159 4.95 9.36 18.80; H160 5.45 10.78 19.70; H161 4.50 12.90 19.13; H162 4.31 13.25 17.39; H163 5.90 12.82 18.04; C164 3.54 10.67 21.98; C165 2.64 11.23 20.88; N166 2.26 10.29 19.84; C167 1.50 9.18 20.38; H168 4.42 10.19 21.55; H169 3.01 9.92 22.57; H170 3.86 11.46 22.65; H171 1.73 11.65 21.35; H172 3.14 12.09 20.41; H173 1.02 8.61 19.59; H174 0.70 9.54 21.05; H175 2.11 8.48 20.97; C176 3.21 7.66 17.73; C177 1.79 7.74 17.22; N178 1.35 9.12 16.95; C179 -0.10 9.12 16.75; H180 3.90 8.15 17.03; H181 3.54 6.62 17.79; H182 3.30 8.09 18.73; H183 1.11 7.29 17.96; H184 1.68 7.14 16.31; H185 -0.64 8.77 17.65; H186 -0.39 8.43 15.94; H187 -0.47 10.12 16.50"}, "notes_on_the_results": {"doubts": ["One of the potential's lowest adsorbed complexes reacted as DFT relaxed it, by this step or another, so there may be a way with no barrier, or a deeper well before the saddle.", "This path's product lies 1.4 eV above the lowest that was found in r²SCAN+rVV10, so the rise to it is this path's alone, and the step's may be far lower."]}, "run_times": ["search for the step's paths with the learned potential PET-MAD and D3(BJ) (187 atoms): 12,355 s on 16 vCPUs (AMD EPYC).", "first guesses at the step's saddles with the learned potential PET-MAD and D3(BJ) (187 atoms): 1,645 s on 16 vCPUs (AMD EPYC).", "searches for saddles and their ends with a learned potential, and not DFT, 3 runs (187 atoms): 32 to 306 s each on one shared H100.", "turning groups about their bonds, with no energies: 3 s on 4 vCPUs (AMD EPYC).", "relaxations with a learned potential, and not DFT, 2 runs (174 to 187 atoms): 43 to 67 s each on one shared H100.", "checks of the proposed structures with the learned potential PET-MAD and D3(BJ), 2 runs (187 atoms): 172 to 1,122 s each on 8 vCPUs (AMD EPYC).", "r²SCAN+rVV10 relaxation in our DFT code, with the learned potential PET-MAD choosing the steps, 10 runs (138 to 187 atoms): 40 to 466 s each on 16 vCPUs (AMD EPYC, Intel Xeon).", "r²SCAN+rVV10 single point in our DFT code, with a search for lower electronic states, 13 runs (138 to 187 atoms): 127 to 338 s each on 16 vCPUs (AMD EPYC, Intel Xeon).", "r²SCAN+rVV10 relaxation of a molecule in our DFT code, with the learned potential PET-MAD choosing the steps (49 atoms): 60 s on 16 vCPUs (AMD EPYC).", "r²SCAN+rVV10 single point of a molecule in our DFT code, with a search for lower electronic states (49 atoms): 68 s on 16 vCPUs (AMD EPYC).", "r²SCAN+rVV10 search for saddles and their ends in our DFT code, with the learned potential PET-MAD choosing the steps (187 atoms): 3,983 s on 16 vCPUs (AMD EPYC).", "search for the lowest product with the learned potential PET-MAD and D3(BJ) (187 atoms): 1,448 s on 16 vCPUs (AMD EPYC).", "r²SCAN+rVV10 relaxation of a molecule in our DFT code, with the learned potential PET-MAD choosing the steps, 2 runs (13 atoms): 33 to 34 s each on 8 vCPUs (AMD EPYC).", "r²SCAN+rVV10 single point of a molecule in our DFT code, with a search for lower electronic states, 2 runs (13 atoms): 31 to 36 s each on 8 vCPUs (AMD EPYC).", "rev-vdW-DF2 single point in our DFT code, with a search for lower electronic states, 2 runs (138 to 174 atoms): 73 to 163 s each on 16 vCPUs (AMD EPYC).", "RPBE single point in our DFT code, with a search for lower electronic states, 2 runs (138 to 174 atoms): 122 to 128 s each on 16 vCPUs (AMD EPYC, Intel Xeon).", "HSE06-D3(BJ) single point in our DFT code, with a search for lower electronic states, 2 runs (138 to 174 atoms): 16 to 24 s each on one H200.", "rev-vdW-DF2 single point of a molecule in our DFT code, with a search for lower electronic states (49 atoms): 34 s on 16 vCPUs (AMD EPYC).", "RPBE single point of a molecule in our DFT code, with a search for lower electronic states (49 atoms): 22 s on 16 vCPUs (AMD EPYC).", "HSE06-D3(BJ) single point of a molecule in our DFT code, with a search for lower electronic states (49 atoms): 12 s on one H200.", "rev-vdW-DF2 single point of a molecule in our DFT code, with a search for lower electronic states (13 atoms): 39 s on 8 vCPUs (AMD EPYC).", "RPBE single point of a molecule in our DFT code, with a search for lower electronic states (13 atoms): 20 s on 8 vCPUs (AMD EPYC).", "HSE06-D3(BJ) single point of a molecule in our DFT code, with a search for lower electronic states (13 atoms): 33 s on 8 vCPUs (AMD EPYC).", "rev-vdW-DF2 single points on 4 structures in our DFT code, with a search for lower electronic states (187 atoms): 584 s on 16 vCPUs (AMD EPYC).", "RPBE single points on 4 structures in our DFT code, with a search for lower electronic states (187 atoms): 416 s on 16 vCPUs (AMD EPYC).", "HSE06-D3(BJ) single points on 4 structures in our DFT code, with a search for lower electronic states (187 atoms): 96 s on one H200.", "r²SCAN+rVV10 force constants by finite differences in our DFT code, 6 runs (49 to 187 atoms): 637 to 2,719 s each on 16 vCPUs (AMD EPYC).", "r²SCAN+rVV10 force constants by finite differences in our DFT code (13 atoms): 264 s on 8 vCPUs (AMD EPYC)."]}